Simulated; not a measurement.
{"formula": "TiPd4Sn", "space_group": "C2/m", "property": "optical response and colour of a metal", "method": {"name": "r²SCAN", "program": "dft", "known_error": "In our tests on 21 metals, its reflectance near 633 nm missed the measured one by 4 percentage points in the median, but by 19 to 28 in copper, TiN and AuAl₂, and in an earlier test by 38 in VN."}, "notes": ["The spectrum is that of independent particles, without local fields or spin–orbit coupling. The free electrons' damping isn't calculated, but taken as 0.1 eV. The transitions between bands are smeared by 0.1 eV, and their lifetimes, which would smooth peaks and dips, are left out.", "A reflectance is a flat surface's at normal incidence, and the colour is that of its mirror reflection in daylight. They and ε are means over polarisations. The film is free-standing and has that mean ε, and the sunlight is AM1.5G. The sphere is far smaller than the wavelength, and a value for a range is a mean over photon energy. The dip is the lowest clear local minimum from 390 to 750 nm, and its place is only rough.", "The lowest plasmon is taken as the first energy at which ε₁ rises through zero with an ε₂ under 2, or under 5 if that zero is sharp."], "structure": {"cell": {"a": 9.063, "b": 3.742, "c": 5.906, "beta": 108.69}, "sites": [["Ti", "2a", 0, 0, 0], ["Pd", "4i", 0.3362, 0, 0.155], ["Pd", "4i", 0.3396, 0, 0.6788], ["Sn", "2c", 0, 0, 0.5]], "relaxed_in": "r²SCAN", "starting_structure": "a calculated one from the Alexandria database"}, "values": {"unscreened_plasma_energy_of_free_electrons_eV": 3.52, "least_unscreened_plasma_energy_over_polarisations_eV": 2.97, "polarisation_of_plasmon_and_onset": "in the direction in which the crystal conducts best", "lowest_plasmon_eV": null, "interband_onset_eV": null, "reflectance_percent": {"450 nm": 61, "550 nm": 55, "633 nm": 53, "650 nm": 53}, "permittivity_at_633_nm": {"ε1": 6.4, "ε2": 23}, "dip_in_reflectance": {"wavelength_nm": 650, "reflectance_percent": 53}, "interband_ε2": {"0.5 eV": 68, "0.75 eV": 37, "1 eV": 40, "1.25 eV": 28, "1.5 eV": 26, "2 eV": 23, "3 eV": 21, "5 eV": 6.3}, "colour_CIELAB": {"L*": 79, "a*": 2, "b*": -5, "C*": 5}, "sunlight_absorbed_by_an_opaque_piece_percent": 41, "daylight_through_a_10_nm_film_percent": 17, "width_of_hyperbolic_range_eV": 0.0, "absorption_of_a_small_sphere_in_water_um2_per_um3": {"400 to 700 nm": 10, "700 to 1350 nm": 4.7}, "mean_interband_ε2_from_800_to_2500_nm": 36}, "ground_state": {"method": "r²SCAN", "program": "dft", "energy_above_hull_meV_per_atom": 39, "magnetic_order": "none"}, "notes_on_the_results": {"notes": ["The free electrons' plasma energy is 3.52 eV (4.0 along b, 3.5 at 50° from a and 3.0 at 31° from c). The plasmon is given for light polarised in the direction in which the crystal conducts best. That polarisation's ε₁ first rises through zero at 0.74 eV, but with an ε₂ of 42 that is too damped to count as a plasmon. That polarisation has no plasmon up to 24 eV.", "For light polarised in the direction in which the crystal conducts best, the ε₂ of the transitions between bands is already over 1 at 0.3 eV, the lowest energy that is looked at, so no onset is given.", "At 633 nm, by axis, ε is −1.8 + 21i nearly perpendicular to the ab plane, 9.2 + 20i along b and 12 + 28i at 4° from a. Depending on the polarisation, the reflectance runs from 49 to 56%, a contrast of 7 points.", "The absorption of a small sphere of it in water has no strong, clear peak between 0.5 and 5 eV, but rises to 81 μm² per μm³ by 5 eV. The sphere's plasmon needs ε₁ near −3.5 and a small ε₂.", "From 0.61 eV to 2.48 eV, ε₁ is negative for one polarisation and positive for another. But to count as hyperbolic it has to be larger in size than ε₂ in both, and no such range is 0.05 eV wide. Within that stretch it comes nearest at 0.79 eV, where ε is −23 + 45i at 6° from c and 16 + 31i nearly perpendicular to the bc plane."]}, "run_times": {"this_property": ["r²SCAN single point with independent-particle optics (6 atoms, 672 k-points, 336-point k-mesh for the optics, 105 bands, k·p interpolation between the k-points): 1.7 min on 4 vCPUs (AMD EPYC)."]}}